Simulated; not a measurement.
{"property": "binding of a point defect to a dislocation", "host": "InP", "host_structure": "zinc-blende", "dislocation": "30° Shockley partial", "burgers_vector": "1/6⟨112⟩, 2.41 Å long", "line": "⟨110⟩", "glide_plane": "{111}", "core": "In core", "form": "glide set, with its core atoms paired along the line", "defect": "Ge in place of P", "series": ["Substitutes for P, and its vacancy, at the 30° Shockley partial (In core) in InP, by defect", "Ge in place of P at the dislocations of InP, by dislocation"], "definition": "The defect's energy in the perfect crystal less that at its best place found at the core, each over the same cell without it, so that a positive value means attraction. The defect is defined by the atoms added and removed, and may take any shape. The main value has the Fermi level 65% of the way up each method's own gap, which is about as near to the middle as the clean cores stay neutral in HSE06, and on each side the charge that HSE06 makes stable there, among those found. The cores' own bands keep their filling.", "cell": "A periodic cell of 576 atoms, 16.7 Å long along the line, has two straight dislocations of opposite sign, joined by a ribbon of intrinsic stacking fault. Each lies 20 Å from the nearest other, and the cell was strained to cancel its mean stress, except along the line. The two cores are chemically unlike, and can carry opposite charges, which shifts each one's electrostatic potential. One dislocation takes the defect.", "method": "Plane-wave PAW DFT in our DFT code, at 0 K, with no vibrations or spin–orbit coupling. Every run has a cutoff of 330 eV (the middle of its fade, and below the program's default for many elements) and Gaussian smearing of 0.01 eV. r²SCAN relaxed the structures, at its own lattice. The values in HSE06 and a dielectric-dependent r²SCAN hybrid (10.3% exact exchange, which is 1/ε∞ in r²SCAN) are single points on those. Each supercell's energy follows our DFT code's search for lower electronic states, magnetic ones included. The reference is a perfect supercell of 576 atoms with the same length along the line. Forces are under 0.02 eV/Å, at the k-point (¼, ¼, ¼). Charged cells have Kumagai and Oba's correction, with r²SCAN's static permittivity (a mean of 12.7), and the two cells are aligned by the potential at the atoms farthest from the cores. A charge counts only where our own test finds its carriers bound to the defect, and not spread through the cell or along a core. A carrier that only a hybrid's own relaxation would trap is missed.", "search": "At the core the learned potential PET-MAD made 68 relaxations, from unlike sites and from random leaps. At each charge of the main search another learned potential relaxed 48 starts. DFT relaxed 24 structures: the lowest of those and some sites picked for their strain or bonding, and at other charges its own lowest and some with a bond opened. The perfect crystal was searched likewise, with 7 in DFT.", "known_errors": "This kind of calculation missed its small check against measurements. In Si, r²SCAN binds neutral O 44% and neutral B 90% more strongly than measured, and neutral Au 53% more weakly, though measurements average over sites. A weaker check of sites, mostly against images of nitride alloys, passed with 9 of 10: in eight cases in GaN, AlN and diamond (four from one experiment) r²SCAN puts the solute on the observed side of the core, as its size alone would, and in GaN it picks the dislocation that gathers more Al, but not the one that gathers more Mg. Binding energies in other hosts, and the charge levels, are unchecked. In 15 repeats, a cell with 1.8 times the atoms changed r²SCAN's binding by 0.025 eV (3%) on average, and by up to 0.08 eV (20%) for a charged dopant in GaAs. In 5, a longer line changed it by 0.016 eV (1%) on average. In 29 random cases, two searches from different seeds, one twice as wide and neither with exchanges of atoms, gave main values within 0.05 eV in 25. For a vacancy and an interstitial in SiC they differed by 0.6 and 0.7 eV (19 and 66%). In 6 cases the energy at some charge differed by over 0.1 eV, so the other charges and the levels are less sure. On 67 bindings in 14 semiconductors, r²SCAN in VASP differed by 0.024 eV (2%) on average, and at most by 0.18 eV (43%), for Cu in InP. That leaves out five in which VASP ended in another spin state, and those in which it gave no value. In 58 tests of r²SCAN, PBEsol and RPBE on small cells, these settings gave forces within 0.5% of those at 600 eV with the default cores.", "doubts": ["A charged defect's binding here includes the electrostatic potential of a charged line, which depends on the distance to the other core, and in a real crystal on its screening."], "charge": {"at_the_core": 1, "in_the_perfect_crystal": -1}, "binding_energy_eV": {"r²SCAN": 0.47, "HSE06": 0.6, "dielectric-dependent r²SCAN hybrid": 0.4}, "agreement": "All find attraction. They span 0.20 eV, or 41% of their mean size.", "by_charge": {"+3": {"r²SCAN at the core": "4 In at 2.52–2.67 Å, 0.0 μB, but not stable while the clean core is neutral, so the core itself may hold these carriers", "r²SCAN in the perfect crystal": "leaves holes in a band"}, "+2": {"r²SCAN at the core": "4 In at 2.52–2.66 Å, 1.0 μB, but not stable while the clean core is neutral, so the core itself may hold these carriers", "r²SCAN in the perfect crystal": "leaves holes in a band"}, "+1": {"r²SCAN at the core": "4 In at 2.52–2.65 Å, 0.0 μB", "r²SCAN in the perfect crystal": "4 In at 2.57–2.63 Å, 0.0 μB", "binding_eV": {"r²SCAN": 1.72}}, "0": {"r²SCAN at the core": "4 In at 2.56–2.62 Å, 1.0 μB", "r²SCAN in the perfect crystal": "4 In at 2.57–2.62 Å, 1.0 μB", "binding_eV": {"r²SCAN": 0.75}}, "−1": {"r²SCAN at the core": "4 In at 2.56–2.63 Å, 0.0 μB", "r²SCAN in the perfect crystal": "4 In at 2.56 Å, 0.0 μB", "binding_eV": {"r²SCAN": 0.19, "HSE06": 0.2}}}, "charge_levels": {"about": "Transitions between the charges that count, in eV above the perfect crystal's valence edge, so with no shallow, hydrogen-like ones. HSE06 has only the charges that r²SCAN makes stable in or near its gap, at the core or in the crystal. The core's are given only within the window in which the clean core stays neutral, as judged by the clean array's bands and by opening a bond to trap two carriers.", "r²SCAN": {"crystal's_gap": 1.03, "in_the_perfect_crystal": {"0/−1": 0.12}, "window": [0.56, 1.01], "at_the_core": {"+1/−1": 0.81}, "binding_eV_with_the_Fermi_level_at_the_window's_ends": [0.69, 0.19]}, "HSE06": {"crystal's_gap": 1.36, "in_the_perfect_crystal": {"0/−1": 0.22}, "window": [0.83, 1.33], "at_the_core": {"+1/−1": 1.08}, "binding_eV_with_the_Fermi_level_at_the_window's_ends": [0.7, 0.2]}}, "by_place": {"about": "r²SCAN's binding at each unlike place that it relaxed, with the charge −1 there and in the perfect crystal.", "columns": ["x from the core's middle (Å)", "y", "the clean site's volume (% over the crystal's)", "nearest atoms", "binding (eV)"], "rows": [[-0.4, -3.6, 3.9, "4 In at 2.56–2.63 Å", 0.19], [-0.5, -3.6, 4.8, "4 In at 2.56–2.63 Å", 0.16], [9.2, -10.5, 0.0, "4 In at 2.56 Å", 0.01, "between the dislocations"], [2.1, -0.2, 7.3, "4 In at 2.56–2.62 Å", -0.09], [-1.1, 6.6, -2.0, "4 In at 2.54–2.55 Å", -0.22], [2.4, -0.3, 0.0, "4 In at 2.55–2.58 Å", -0.27]]}, "structures_in_r²SCAN": {"about": "Of the main states. Atoms are given in Å from the guest, with z along the line, and at the core y normal to {111}. The crystal's nearest neighbours are 2.56 Å apart. A Löwdin charge depends on its basis, and suits only a comparison of the two places.", "clean_core": {"period_ang": 8.35, "in_8.35_ang_of_line": {"rings_of_3_4_5_or_7_atoms": {"5": 3}, "atoms_without_their_four_usual_neighbours": {"In bonded to 1 In and 3 P": 2}}, "shortest_and_longest_bonds_ang": {"In–P": [2.51, 2.65], "In–In": [2.8, 2.8]}, "least_and_greatest_bond_angle_deg": [89, 128]}, "at_the_core": {"ang_from_the_core's_middle": 2.3, "side": "level with its middle", "clean_site's_Voronoi_volume_percent_over_the_crystal's": 0.0, "clean_site's_neighbours": {"In": 4}, "electron's_potential_energy_at_the_clean_site_over_the_far_atoms'_eV": 0.31, "nearest_atoms": "4 In at 2.52–2.65 Å", "ang_off_its_site": 0.24, "host_atoms_that_moved_over_0.3_bonds": 0, "Lowdin_charge_e": -0.38, "moment_added_to_the_cell_muB": 0.0, "charge_correction_eV": 0.06, "atoms": ["Ge 0.00 0.00 0.00", "In -2.19 1.16 0.50", "In 1.29 0.96 -2.02", "In -0.28 -2.56 -0.32", "In 1.15 0.94 2.20", "P 0.95 -3.39 1.79", "P 3.56 0.04 2.12", "P 0.07 0.01 -4.15", "P 1.45 3.51 -1.76", "P 3.65 0.02 -2.11", "P -2.15 3.66 0.61", "P 0.96 -3.42 -2.40", "P -0.08 0.08 4.29", "In -2.08 1.12 -3.61", "P -2.74 -3.34 -0.73", "In 0.29 4.38 0.38", "P -4.37 0.04 1.00", "P 1.41 3.49 2.46", "In -0.26 -2.46 3.87"]}, "in_the_perfect_crystal": {"nearest_atoms": "4 In at 2.56 Å", "ang_off_its_site": 0.0, "host_atoms_that_moved_over_0.3_bonds": 0, "Lowdin_charge_e": -0.38, "moment_added_to_the_cell_muB": 0.0, "charge_correction_eV": 0.05, "atoms": ["Ge 0.00 0.00 0.00", "In -1.21 0.85 2.09", "In -1.21 0.85 -2.09", "In 0.00 -2.56 0.00", "In 2.41 0.85 0.00", "P -0.01 0.00 4.20", "P -0.01 0.00 -4.20", "P 2.44 3.43 0.00", "P -1.22 3.43 2.11", "P -1.22 3.43 -2.11", "P -2.42 -3.44 0.00", "P 3.65 0.01 2.09", "P 1.21 -3.44 2.09", "P 1.21 -3.44 -2.09", "P 3.65 0.01 -2.09", "P -3.64 0.01 2.11", "P -3.64 0.01 -2.11"]}}, "run_times": ["r²SCAN relaxation of the host alone in the dipole's cell, with a search for lower electronic states, in our DFT code (576 atoms): 53 s on one H100.", "a search of a defect's sites and shapes, with the learned potential PET-MAD, 2 runs (576 atoms): 135 to 268 s each on 16 vCPUs (AMD EPYC, Intel Xeon).", "r²SCAN relaxation of the defect in the dipole's cell, with a search for lower electronic states, in our DFT code, 24 runs (576 atoms): 50 to 166 s each on one H100.", "relaxations with a learned potential, and not DFT, 10 runs (576 atoms): 4 to 9 s each on one shared H100.", "r²SCAN relaxation of the host after the guest has left, in the dipole's cell, with a search for lower electronic states, in our DFT code (576 atoms): 70 s on one H100.", "HSE06 single point of the defect in the dipole's cell, with a search for lower electronic states, in our DFT code, 3 runs (576 atoms): 124 to 126 s each on one H100.", "HSE06 single point of the host alone in the dipole's cell, with a search for lower electronic states, in our DFT code (576 atoms): 116 s on one H100.", "r²SCAN relaxation of carriers that the clean core traps, in the dipole's cell, with a search for lower electronic states, in our DFT code, 2 runs (576 atoms): 49 to 128 s each on one H200.", "HSE06 single point of carriers that the clean core traps, in the dipole's cell, with a search for lower electronic states, in our DFT code (576 atoms): 108 s on one H200.", "dielectric-dependent r²SCAN hybrid single point of the defect in the dipole's cell, with a search for lower electronic states, in our DFT code (576 atoms): 164 s on one H100.", "dielectric-dependent r²SCAN hybrid single point of the host alone in the dipole's cell, with a search for lower electronic states, in our DFT code (576 atoms): 146 s on one H200.", "r²SCAN relaxation of the host alone in the perfect supercell, with a search for lower electronic states, in our DFT code (576 atoms): 46 s on one H100.", "r²SCAN relaxation of the defect in the perfect supercell, with a search for lower electronic states, in our DFT code, 5 runs (576 atoms): 52 to 182 s each on one H200.", "r²SCAN relaxation of the defect in the perfect supercell, with a search for lower electronic states, in our DFT code, 2 runs (576 atoms): 97 to 125 s each on one H100.", "HSE06 single point of the defect in the perfect supercell, with a search for lower electronic states, in our DFT code, 3 runs (576 atoms): 107 to 338 s each on one H200.", "HSE06 single point of the host alone in the perfect supercell, with a search for lower electronic states, in our DFT code (576 atoms): 111 s on one H200.", "dielectric-dependent r²SCAN hybrid single point of the defect in the perfect supercell, with a search for lower electronic states, in our DFT code (576 atoms): 157 s on one H100.", "dielectric-dependent r²SCAN hybrid single point of the host alone in the perfect supercell, with a search for lower electronic states, in our DFT code (576 atoms): 148 s on one H200."]}